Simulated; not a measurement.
{"material": "amorphous Hf₆₂Zr₁₆Al₁₁La₁₁ oxide", "family": "amorphous high-κ oxides", "design": {"base": "Hf", "second": "Al", "second_percent": 11, "third": "La", "third_percent": 11, "fourth": "Zr", "fourth_percent": 16, "nitrogen": 0}, "nominal_atomic_percent": {"Al": 3.81, "Hf": 21.45, "La": 3.81, "O": 65.4, "Zr": 5.54}, "method": "The learned potential PET-MAD-S 1.6 cooled 6 melts of about 100 atoms (starting temperature 4300 to 4500 K) at 94 to 99 K/ps, with its pressure corrected to DFT's, to 45% of their starting temperature, and then to 300 K in a few ps. r²SCAN+rVV10 then relaxed each glass's atoms and volume at 0 K. Springs kept the hot anions from pairing. So fast a quench leaves more disorder than a real glass has, and the composition may really crystallise or unmix. VASP then calculated the cells in r²SCAN+rVV10 at one k-point, without spin. A cell counts as relaxed if no force is over 0.15 eV/Å. A learned potential proposes how the ions follow a strain or a field, and directions in which it slides are pinned. That can leave one cell's modulus a fifth too high. The moduli are Voigt's averages, an upper bound. Neighbours are counted within 1.32 times the cation's usual distance to its three nearest anions, and their means are over the cations. The mean bond length averages each kind of bond's median. The formation energy is from the elements' crystals and molecules, whose runs had their own cutoff and k-meshes, with no correction. The electrons' responses are plain r²SCAN's. The spectrum is of independent electrons on a finer mesh, with the empty bands raised by HSE06's shift. Tauc's line is fitted where α is 30,000 to 200,000 per cm, and no gap is given where it ends well below the cells' lowest transitions. The index is at 633 nm, from ε∞ in a finite field, with that spectrum's dispersion.", "check_against_measurements": {"summary": "Against measurements on dense films and bulk glasses of oxides and oxynitrides, this method's mean error, and its root-mean-square error in a change, were: density 1% low and 5% (45 cases); Young's modulus 18% low and 21% (29 cases); index 1% high and 3% (34 cases); dielectric constant κ 3% low and 37% (76 cases); Tauc gap 13% low and 23% (31 cases, and 1 with no value). Over amorphous materials of all sorts, they were 1% high and 2% for 50 bond lengths, and 1% high and 13% for 53 coordination numbers. No formation energy or thermal conductivity was compared.", "properties": {"density": {"bar": "met", "least_change_taken_as_resolved": "12%"}, "Young's modulus": {"bar": "missed, with an error in a change of 21% (23% among films), against a bar of 11% and 64% for predicting no change", "least_change_taken_as_resolved": "26%"}, "refractive index": {"bar": "missed, with an error in a change of 4.1% among films, against a bar of 3.5% and 19% for predicting no change", "least_change_taken_as_resolved": "7%"}, "dielectric constant κ": {"bar": "missed, with an error in a change of 37% (45% among films), against a bar of 15% and 90% for predicting no change", "least_change_taken_as_resolved": "57%"}, "Tauc gap": {"bar": "missed, with an error in a change of 23%, against a bar of 9% and 39% for predicting no change", "least_change_taken_as_resolved": "26%"}, "mean bond length": {"bar": "missed, with an error in a change of 2.7% among films, against a bar of 2% and 22% for predicting no change", "least_change_taken_as_resolved": "4%"}, "mean coordination number": {"bar": "missed, with an error in a change of 13% (15% among films), against a bar of 10% and 69% for predicting no change", "least_change_taken_as_resolved": "17%"}}}, "density_g_per_cm3": {"mean": 7.851, "standard_error": 0.088, "cells": 6}, "youngs_modulus_gpa": {"mean": 132.262, "standard_error": 6.684, "cells": 6}, "refractive_index": {"mean": 2.062, "standard_error": 0.017, "cells": 4}, "static_dielectric_constant": {"mean": 19.635, "standard_error": 0.689, "cells": 4}, "tauc_gap_ev": {"mean": 5.343, "standard_error": 0.091, "cells": 4}, "mean_coordination": {"mean": 6.312, "standard_error": 0.042, "cells": 6}, "mean_bond_length_angstrom": {"mean": 2.141, "standard_error": 0.004, "cells": 6}, "formation_energy_ev_per_atom": {"mean": -3.675, "standard_error": 0.004, "cells": 6}, "reuss_lower_bound_on_youngs_modulus_gpa": 115.479, "neighbours": {"Al": {"O": {"number": 4.565, "median_distance_angstrom": 1.79}}, "Hf": {"O": {"number": 6.349, "median_distance_angstrom": 2.107}}, "La": {"O": {"number": 7.652, "median_distance_angstrom": 2.515}}, "O": {"Al": {"number": 0.267, "median_distance_angstrom": 1.79}, "Hf": {"number": 2.084, "median_distance_angstrom": 2.107}, "La": {"number": 0.448, "median_distance_angstrom": 2.515}, "Zr": {"number": 0.542, "median_distance_angstrom": 2.138}}, "Zr": {"O": {"number": 6.455, "median_distance_angstrom": 2.138}}}, "spectrum": {"note": "Near and below the gap it includes the defect states that so fast a quench leaves.", "photon_energy_ev": [4.3, 4.8, 5.3, 5.8, 6.3, 6.8, 7.3, 7.8, 8.3], "epsilon_2": [0.0, 0.0, 0.05, 0.272, 1.004, 2.273, 3.755, 4.716, 5.206]}, "notes_on_the_results": {"remarks": ["HSE06's highest filled and lowest empty levels at Γ, which may be a defect's, lie 5.47, 5.40, 5.06, 5.00 eV apart in the cells. It puts the six levels on each side of the gap 1.13 eV further apart, on average, than r²SCAN does.", "Tauc's line is fitted to the cells' mean r²SCAN spectrum of independent electrons, raised by that much, where α is 30,000 to 200,000 cm⁻¹. α first reaches 10,000 cm⁻¹ at 5.50 eV and 100,000 cm⁻¹ at 6.25 eV.", "The cells' own indices are 2.022, 2.042, 2.088, 2.095, and those cells' mean density is 7.875 g/cm³."]}, "run_times": ["melt and quench on the learned potential PET-MAD-S 1.6 (with VASP's single points, to correct its pressure), 6 runs (96 to 104 atoms): 5,576 to 10,430 s each on 4 vCPUs (AMD EPYC, Intel Xeon).", "r²SCAN+rVV10 relaxation in VASP, 6 runs (96 to 104 atoms): 263 to 2,512 s each on 16 vCPUs (AMD EPYC, Intel Xeon).", "r²SCAN response to a field in VASP, 4 runs (96 to 104 atoms): 1,051 to 4,422 s each on 16 vCPUs (AMD EPYC, Intel Xeon).", "r²SCAN+rVV10 force constants in VASP, 4 runs (96 to 104 atoms): 767 to 1,881 s each on 16 vCPUs (AMD EPYC).", "r²SCAN+rVV10 elastic constants in VASP, 6 runs (96 to 104 atoms): 904 to 2,522 s each on 16 vCPUs (AMD EPYC, Intel Xeon).", "HSE06 levels in VASP, 4 runs (96 to 104 atoms): 255 to 410 s each on 16 vCPUs (AMD EPYC, Intel Xeon).", "r²SCAN optical spectrum in VASP, 4 runs (96 to 104 atoms): 754 to 1,362 s each on 16 vCPUs (AMD EPYC)."]}